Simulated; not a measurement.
{"formula": "C10H11ClCuN4O", "space_group": "P-1", "property": "relaxed structure and formation energy", "method": {"name": "r²SCAN+rVV10", "program": "dft", "known_error": "On molecular and organic crystals with hydrogen in our tests, none with a Hubbard U, it put 14 formation energies 0.1 eV per atom below their measured enthalpies, and made volumes 5% too small, on average. Its competing phases and elements may have used any of our builds. Put on one zero, their energies agreed within 0.13 meV per atom in nine of ten, but about one magnetic run in fifty ended in another state."}, "notes": ["The hull is built from a list of measured and predicted phases of these elements, in the same method. Most of those were relaxed by a learned potential and then loosely by DFT, which in a few left the potential's cell as it was.", "In our tests the cohesive energies of 22 transition metals missed by 0.4 eV per atom on average, and a compound carries its elements' errors in proportion.", "The formation energy leaves out zero-point energy, which matters with so much hydrogen.", "The cohesive energy is relative to free atoms, and not to free molecules.", "An organic compound can lie far above the hull and still keep, since its bonds change only over high barriers.", "The groups are judged by their atoms' distances, and leave out bonds to metals.", "A label such as C1 counts that element's sites, in the structure's order.", "The formation energy is relative to fcc Cu, graphite, O₂ molecules, N₂ molecules, H₂ molecules and Cl₂ molecules.", "Our list of phases has no other structure of this formula, so none was compared.", "r²SCAN binds monovalent Cu in halides too weakly against divalent Cu and the metal, by 0.3 to 0.5 eV for each Cu atom in our tests against measurement. So it makes the real CuCl, CuBr and CuI unstable, and halides with less Cu too stable.", "Without a U, the gap in r²SCAN+rVV10 of a compound with moments on an open d shell can be several times too narrow.", "r²SCAN+rVV10 can choose the wrong magnetic order, or give one to a crystal that really has none."], "structure": {"cell": {"a": 8.15, "b": 8.847, "c": 9.267, "alpha": 65.45, "beta": 78.68, "gamma": 66.03}, "sites": [["Cu", "2i", 0.1957, 0.044, 0.3488], ["C", "2i", 0.0154, 0.2192, 0.8435], ["C", "2i", 0.014, 0.869, 0.2367], ["C", "2i", 0.1206, 0.7163, 0.0573], ["C", "2i", 0.1274, 0.6193, 0.7355], ["C", "2i", 0.2803, 0.7442, 0.04], ["C", "2i", 0.2964, 0.8384, 0.1211], ["C", "2i", 0.3127, 0.5638, 0.7114], ["C", "2i", 0.3163, 0.3788, 0.4446], ["C", "2i", 0.3405, 0.7153, 0.5968], ["C", "2i", 0.4984, 0.7484, 0.5098], ["O", "2i", 0.4039, 0.0527, 0.6982], ["N", "2i", 0.0505, 0.7926, 0.6422], ["N", "2i", 0.1666, 0.8984, 0.219], ["N", "2i", 0.1804, 0.8519, 0.5583], ["N", "2i", 0.4569, 0.9001, 0.3918], ["H", "2i", 0.0452, 0.5476, 0.8154], ["H", "2i", 0.0883, 0.08, 0.6833], ["H", "2i", 0.1027, 0.646, -0.0064], ["H", "2i", 0.1436, 0.2341, 0.8298], ["H", "2i", 0.2207, 0.3573, 0.5439], ["H", "2i", 0.2772, 0.3615, 0.3474], ["H", "2i", 0.3108, 0.5158, 0.4013], ["H", "2i", 0.3906, 0.6945, 0.9647], ["H", "2i", 0.4108, 0.4333, 0.7681], ["H", "2i", 0.4166, 0.8686, 0.1071], ["H", "2i", 0.4703, 0.9382, 0.7808], ["Cl", "2i", 0.2827, 0.2473, 0.1229]], "relaxed_in": "r²SCAN+rVV10", "before_relaxation": {"source": "a measured one from the Crystallography Open Database", "space_group": "P-1", "cell": {"a": 8.251, "b": 8.949, "c": 9.596, "alpha": 64.89, "beta": 78.49, "gamma": 66.23}, "sites": [["Cu", "2i", 0.1953, 0.0428, 0.35], ["C", "2i", 0.0132, 0.2207, 0.8369], ["C", "2i", 0.0166, 0.8659, 0.2409], ["C", "2i", 0.119, 0.721, 0.0631], ["C", "2i", 0.1269, 0.6266, 0.7439], ["C", "2i", 0.2761, 0.7526, 0.0434], ["C", "2i", 0.2933, 0.8432, 0.1237], ["C", "2i", 0.3105, 0.5708, 0.7194], ["C", "2i", 0.3216, 0.3802, 0.444], ["C", "2i", 0.3372, 0.7179, 0.599], ["C", "2i", 0.4953, 0.7477, 0.5113], ["O", "2i", 0.4039, 0.0616, 0.6969], ["N", "2i", 0.0504, 0.7954, 0.6454], ["N", "2i", 0.1666, 0.8982, 0.2218], ["N", "2i", 0.1796, 0.8517, 0.5566], ["N", "2i", 0.4558, 0.8958, 0.3932], ["H", "2i", 0.0546, 0.5485, 0.8287], ["H", "2i", 0.078, 0.0939, 0.6745], ["H", "2i", 0.0903, 0.6581, 0.0015], ["H", "2i", 0.1362, 0.2427, 0.822], ["H", "2i", 0.2206, 0.3472, 0.5288], ["H", "2i", 0.2913, 0.3977, 0.3313], ["H", "2i", 0.3291, 0.5041, 0.4357], ["H", "2i", 0.3812, 0.7029, 0.9694], ["H", "2i", 0.4024, 0.4419, 0.7842], ["H", "2i", 0.4125, 0.8722, 0.1068], ["H", "2i", 0.4694, 0.9353, 0.7607], ["Cl", "2i", 0.2861, 0.2458, 0.1347]]}}, "values": {"formation_energy_eV_per_atom": -0.08, "energy_above_hull_meV_per_atom": 287, "cohesive_energy_eV_per_atom": 4.73, "band_gap_eV": 1.5, "gap_is_direct": true, "least_direct_gap_eV": 1.5, "density_g_per_cm3": 1.81, "volume_Å3_per_atom": 9.91, "magnetic_order": "antiferromagnetic", "kind_of_order_is_decided_in_this_method": true, "net_moment_μB_per_formula_unit": 0.0, "covalent_groups_of_non_metals_per_formula_unit": {"C5H5N": 1, "C5H6N3O": 1}, "dimensions_of_bonding": 0, "is_polar": false, "nearest_neighbours_Å": {"O–H": 0.99, "C–H": 1.08, "C–N": 1.29, "N–N": 1.34, "Cu–N": 1.95, "H–Cl": 2.09}, "neighbours": {"Cu": "4 N at 1.95 to 2.19 Å and 1 Cl at 2.33 Å [CuN₄Cl square pyramid; 1 more N at 2.88 Å]", "C1, C3, C5 and C7": "1 H at 1.08 Å and 2 C at 1.39 to 1.40 Å (C–C–C 104 to 119°)", "C2, C4 and C6": "1 H at 1.08 to 1.09 Å, 1 N at 1.34 to 1.35 Å and 1 C at 1.39 Å (N–C–C 110 to 123°)", "C8": "3 H (2 at 1.09 and 1 at 1.10 Å) and 1 C at 1.48 Å", "C9 and C10": "1 N at 1.29 to 1.35 Å and 2 C at 1.40 to 1.48 Å", "O": "1 H at 0.99 Å and 1 N at 1.37 Å", "N1 and N3": "1 N at 1.34 Å, 1 C at 1.35 Å (N–N–C 108°) and 1 Cu at 1.95 to 2.00 Å", "N2": "2 C at 1.34 Å (118° apart) and 1 Cu at 2.19 Å", "N4": "1 C at 1.29 Å, 1 O at 1.37 Å (C–N–O 117°) and 1 Cu at 2.01 Å", "H1, H2, H3, H4, H5, H6, H7, H8, H9 and H10": "1 C at 1.08 to 1.10 Å", "H11": "1 O at 0.99 Å, facing 1 Cl at 2.09 Å (O–H···Cl 148°)", "Cl": "1 H at 2.09 Å (bonded to another atom) and 1 Cu at 2.33 Å"}, "shortest_distances_of_other_pairs_Å": {"Cu–Cu": 3.92}, "lowest_mixture_of_other_formulas": [{"formula": "C", "share_of_atoms": 0.321}, {"formula": "NH4Cl", "space_group": "P-43m", "share_of_atoms": 0.214, "formation_energy_eV_per_atom": -0.706, "structure_is_from": "the Materials Project"}, {"formula": "NH4CH2O2N", "space_group": "Ibam", "share_of_atoms": 0.196, "formation_energy_eV_per_atom": -0.731, "structure_is_from": "the Materials Project"}, {"formula": "NH3", "space_group": "P2_13", "share_of_atoms": 0.143, "formation_energy_eV_per_atom": -0.365, "structure_is_from": "the Materials Project"}, {"formula": "C3H6N6", "space_group": "P2_1/c", "share_of_atoms": 0.089, "formation_energy_eV_per_atom": -0.23}, {"formula": "Cu", "share_of_atoms": 0.036}], "energy_above_that_mixture_meV_per_atom": 287}, "measured": ["Measured at 100 K: a = 8.251 Å, b = 8.949 Å, c = 9.596 Å, α = 64.89°, β = 78.49° and γ = 66.23° (Vologzhanina et al., Acta crystallographica Section B, Structural science, crystal engineering and materials, 2015; COD 2311685). The relaxed volume is 5.4% smaller. In the measured cell, the relaxed fractional coordinates put every atom but H within 0.13 Å of its measured place, and every H within 0.36 Å. A measured place of H is often rough, above all where it was found with X-rays, which hardly see H and put it too near the atom that it is bonded to."], "notes_on_the_results": {"notes": ["DFT reaches this structure both by itself and after a learned potential has taken the relaxation's first steps. No distortion of lower symmetry was looked for, except any that an order of spins or orbitals brings, so the crystal may be unstable against one.", "Its volume ends 5% smaller than in the measured structure from which it began. The calculation leaves out thermal and zero-point expansion.", "The strongest bonds, judged by their lengths, form separate Cu₂C₂₀O₂N₈H₂₂Cl₂ groups, and the shortest contact between those is H–H at 2.34 Å. Between atoms other than H it is C–O at 3.17 Å.", "The band gap is direct, at the zone-boundary point k = (0.5, 0, 0). The conduction bands are as low at the zone-boundary point k = (0, 0.5, 0.5), to within 0.01 eV. Here k is in the reciprocal axes of the conventional cell."]}, "run_times": {"relaxation_and_ground_state": ["The learned potential PET-MAD, first guess at the structure, which DFT may not use (56 atoms): 53 s on 4 vCPUs (AMD EPYC).", "r²SCAN+rVV10 single point, 25 runs: from 5 s (56 atoms, 12 k-points, light settings) to 37 s (112 atoms, 8 k-points, spin-polarised, light settings) on 16 vCPUs, summing to 5.8 min.", "r²SCAN+rVV10 relaxation, 7 runs (56 atoms): from 19 s (48 k-points, 2 steps) to 2.2 min (80 k-points, spin-polarised, 2 steps) on 16 vCPUs, summing to 7.6 min.", "r²SCAN+rVV10 single point with band energies, 2 runs (56 atoms, 80 k-points, spin-polarised): 2.0 min (bands at 89 k-points) and 3.0 min (bands at 46 k-points) on 16 vCPUs.", "Together these used 5.0 vCPU-hours."]}}